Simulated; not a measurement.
{"material": "amorphous Ta₉₃Si₇ oxide", "nominal_atomic_percent": {"O": 71.14, "Si": 2.02, "Ta": 26.84}, "how_its_cells_were_made": "The learned potential PET-MAD-S 1.6 cooled 6 melts of about 97 atoms (starting temperature 4400 to 4500 K) at 96 to 98 K/ps, with its pressure corrected to DFT's, to 45% of their starting temperature, and then to 300 K in a few ps. VASP, in r²SCAN+rVV10 without spin, then relaxed each glass's atoms and volume at 0 K. Springs kept the hot anions from pairing. So fast a quench leaves more disorder than a real glass has, and the composition may really crystallise or unmix.", "cell": "Number 2 of 6. One cell's values scatter about the glass's.", "atoms_in_the_cell": {"O": 69, "Si": 2, "Ta": 26}, "structure": {"method": "A learned potential's quench, last relaxed in r²SCAN+rVV10 by our DFT code.", "cubic_cell_side_angstrom": 11.011, "positions_angstrom": {"O": [[7.43, 6.06, 2.79], [5.6, 8.47, 6.58], [0.02, 8.41, 9.54], [9.12, 10.28, 5.49], [5.11, 6.78, 9.63], [10.47, 0.03, 7.64], [10.98, 3.9, 2.55], [10.8, 5.46, 0.4], [0.28, 2.92, 4.96], [3.75, 2.23, 0.02], [8.41, 0.6, 8.8], [2.68, 3.02, 3.52], [10.87, 10.66, 1.94], [10.98, 0.66, 10.36], [7.23, 5.31, 5.34], [4.74, 2.3, 2.15], [8.5, 9.69, 2.77], [7.48, 2.32, 6.79], [7.97, 7.66, 5.0], [8.86, 4.47, 7.1], [5.22, 7.02, 4.05], [5.5, 3.34, 5.74], [10.07, 6.43, 2.8], [1.15, 7.36, 1.3], [2.32, 6.55, 9.25], [9.29, 1.34, 3.59], [2.39, 8.6, 5.11], [4.64, 9.58, 4.37], [2.49, 2.19, 6.39], [2.72, 9.81, 7.83], [6.93, 10.89, 0.52], [4.9, 1.81, 7.98], [6.94, 10.8, 6.84], [6.52, 2.45, 0.01], [4.79, 10.83, 1.93], [6.07, 5.18, 0.61], [4.61, 0.02, 10.04], [2.29, 4.63, 1.31], [6.65, 4.21, 8.82], [9.18, 3.12, 9.74], [0.71, 7.97, 7.0], [0.56, 0.33, 4.6], [8.68, 8.44, 10.96], [8.5, 4.05, 1.18], [9.26, 4.22, 4.38], [10.79, 8.72, 4.18], [2.53, 9.02, 10.3], [3.05, 0.52, 3.92], [1.22, 4.68, 6.81], [5.54, 5.8, 6.98], [1.01, 3.75, 9.61], [1.45, 1.64, 1.37], [3.52, 4.22, 8.4], [6.26, 8.12, 1.64], [5.66, 1.19, 4.49], [2.17, 1.51, 8.82], [3.98, 6.95, 1.33], [4.3, 11.0, 6.59], [10.38, 6.13, 5.52], [7.28, 3.06, 3.22], [10.79, 2.74, 7.59], [1.5, 6.22, 3.84], [10.51, 6.08, 8.63], [8.62, 8.49, 8.03], [9.85, 1.94, 1.19], [4.94, 4.73, 3.09], [2.78, 9.43, 2.4], [3.36, 7.53, 7.27], [8.51, 5.78, 10.04]], "Si": [[0.05, 0.91, 0.97], [3.88, 10.37, 3.19]], "Ta": [[5.89, 1.29, 6.35], [10.38, 4.67, 9.85], [6.99, 4.15, 6.97], [10.06, 1.44, 8.9], [10.04, 10.6, 3.77], [6.26, 7.03, 5.53], [5.58, 3.04, 3.76], [2.85, 2.89, 1.56], [4.11, 6.1, 8.38], [1.82, 1.78, 4.71], [3.88, 9.16, 6.13], [1.96, 3.33, 7.97], [5.3, 1.07, 0.54], [3.65, 0.48, 8.49], [7.59, 9.31, 1.23], [5.61, 6.26, 2.15], [8.72, 10.28, 7.28], [2.69, 8.24, 0.98], [8.78, 6.12, 4.1], [0.73, 5.6, 2.18], [9.39, 7.51, 9.45], [7.32, 4.15, 10.69], [10.49, 4.2, 6.08], [0.8, 7.55, 5.11], [1.74, 8.19, 8.62], [9.25, 3.03, 2.64]]}}, "density": {"method": "The volume that VASP's r²SCAN+rVV10 gave after the learned potential's quench.", "known_error": "It was 4% from the measured density (root mean square) in 45 oxide glasses and dense films.", "g_per_cm3": 7.29}, "thermal_conductivity": {"method": "Calculated by the harmonic theory of Allen and Feldman, in r²SCAN+rVV10 without spin, by our plane-wave PAW DFT code. That relaxed the cell's atoms again at its volume, to 0.003 eV/Å, and found its force constants by perturbation theory, at 500 eV and Γ. They were interpolated to 4×4×4 wavevectors, with the long-ranged forces of the Born charges. A mode's diffusivity sums its couplings to the others by the heat flux, and we gave that sum's delta function a Gaussian's standard deviation of 1.2 meV, which is four spacings of the lower half of the modes. The modes have Bose–Einstein statistics, and the structure is frozen at every temperature. Anharmonicity, the long free paths of sound waves, any electrons' heat and a film's interfaces are left out.", "known_error": "It usually reads low, and it failed its check on films. For about 55 bulk oxide glasses at room temperature, it gave a median 0.8 of the measured value, and 0.65 to 1.1 for eight in ten. About a quarter of those were measured as diffusivities, which we multiplied by our own heat capacities. For 19 oxide and nitride films the median was 0.8 too, but that range was 0.5 to 1.6, and it predicted the changes between one laboratory's films no better than assuming none. In–Zn and In–Ga–Zn oxides read 0.45 to 0.75, and no oxide of Hf or Zr could be checked. Other temperatures are nearly unchecked, and the cold values can be much lower still, as Si₃N₄'s was at 100 K.", "at_300_k_w_per_m_k": 0.631, "along_x_y_and_z_at_300_k_w_per_m_k": [0.646, 0.602, 0.644], "by_temperature_w_per_m_k": {"100 K": 0.347, "150 K": 0.456, "200 K": 0.532, "250 K": 0.589, "300 K": 0.631, "400 K": 0.687, "500 K": 0.72, "600 K": 0.741}}, "dielectric_response": {"method": "Perturbation theory in r²SCAN+rVV10 by our DFT code, on a shifted 2×2×2 mesh, with the ions' part from the harmonic modes at Γ. One soft mode can dominate that part in a cell.", "known_error": "These weren't themselves checked against measurements. In 356 oxide cells both constants were a median 2% above those of a method in VASP, whose static constant erred by about 25% against measured oxides. That one was 1.6 to 1.8 times too high for five of nine films with much La or Zr, and only 0.4 to 0.6 of the four highest measured constants, those of Nb₂O₅, SrTa₂O₆, LaLuO₃ and a bismuth borate.", "electronic_dielectric_constant": 4.16, "static_dielectric_constant": 15.8, "mean_born_charges_e": {"O": -2.4, "Si": 4.21, "Ta": 6.06}}, "run_times": ["r²SCAN+rVV10 relaxation, perturbation theory with a field and Allen–Feldman sums in our DFT code (97 atoms): 437 s on 16 vCPUs (AMD EPYC)."]}